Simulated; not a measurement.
{"formula": "Ru2TiGa", "space_group": "Fm-3m", "property": "Bader charges", "method": {"name": "r²SCAN, with Bader's analysis of the density", "program": "our DFT code", "known_error": "In our tests on over 100 crystals, our DFT code's and VASP's mean charges of an element differed by 0.01 e in the median, and by about 0.3 e at most, in perchlorates, where our DFT code's match a calculation with all the electrons."}, "notes": ["A Bader charge is not an oxidation state: in a salt it's usually smaller, and in an alloy it also counts how the atoms share the space.", "Our own script averages the atoms' charges, and gives any maximum of the density on a bond between two like atoms of a non-metal or metalloid to those atoms.", "Electrons between the atoms, as in an electride, count as an atom's unless the density has a maximum there."], "structure": {"cell": {"a": 6.06}, "sites": [["Ru", "8c", 0.25, 0.25, 0.25], ["Ti", "4a", 0, 0, 0], ["Ga", "4b", 0.5, 0.5, 0.5]], "relaxed_in": "r²SCAN", "starting_structure": "a calculated one from the Open Quantum Materials Database"}, "values": {"mean_charges_e": {"Ru": -0.88, "Ti": 1.46, "Ga": 0.3}, "mean_basin_volumes_Å3": {"Ru": 17.5, "Ti": 8.9, "Ga": 11.8}}, "ground_state": {"method": "r²SCAN", "program": "our DFT code", "energy_above_hull_meV_per_atom": 0, "magnetic_order": "none"}, "run_times": {"this_property": ["Our DFT code, r²SCAN single point with Bader charges (4 atoms, 16×16×16 k-mesh): 11 s on 4 vCPUs (AMD EPYC)."]}}